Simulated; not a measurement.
{"formula": "BiTaO4", "space_group": "P-1", "property": "band gap", "method": {"name": "HSE06, without phonons or spin–orbit coupling, but for the values that name the coupling", "program": "dft", "known_error": "In our tests on 35 oxides of early transition metals to which it gave over 4 eV, HSE06's gap was always wider than the measured one, mostly an edge of absorption, by 1.0 eV on average."}, "notes": ["The change that spin–orbit coupling makes to the gap is from HSE06 made self-consistent with it.", "Coordinates of k are in the reciprocal axes of the conventional cell.", "The remaining notes are on the crystal's structure and ground state.", "A real form can lie above another if it is made at high pressure or temperature. DFT can also misrank two forms, as r²SCAN puts rutile above anatase, and hcp Co above bcc."], "caution": "The crystal's structure or ground state is in some doubt; see the notes after the results.", "structure": {"cell": {"a": 5.59, "b": 7.693, "c": 7.806, "alpha": 102.67, "beta": 90.16, "gamma": 93.49}, "sites": [["Bi", "2i", 0.2138, 0.1666, 0.384], ["Bi", "2i", 0.2675, 0.1188, 0.8786], ["Ta", "2i", 0.2584, 0.6749, 0.3097], ["Ta", "2i", 0.2753, 0.6569, 0.8084], ["O", "2i", 0.0448, 0.8478, 0.8551], ["O", "2i", 0.063, 0.8929, 0.327], ["O", "2i", 0.0576, 0.4556, 0.781], ["O", "2i", 0.2073, 0.6704, 0.5493], ["O", "2i", 0.3408, 0.6837, 0.0531], ["O", "2i", 0.4253, 0.4521, 0.2705], ["O", "2i", 0.4559, 0.1663, 0.6359], ["O", "2i", 0.4896, 0.1059, 0.1785]], "relaxed_in": "r²SCAN", "starting_structure": "a calculated one from the Materials Project"}, "values": {"band_gap_eV": 4.21, "gap_type": "direct", "valence_top_at": "zone-boundary point k = (0, 0.5, 0)", "conduction_bottom_at": "zone-boundary point k = (0, 0.5, 0)", "least_direct_gap_eV": 4.21, "band_gap_with_spin_orbit_eV": 3.8, "gap_type_with_spin_orbit": "indirect, but nearly direct", "least_direct_gap_with_spin_orbit_eV": 3.82}, "measured": ["Measured: band gap 3.06 eV (powder, UV-vis diffuse reflectance).", "Measured: band gap 2.77 eV (powder, UV-visible diffuse reflectance)."], "ground_state": {"method": "r²SCAN", "program": "dft", "energy_above_hull_meV_per_atom": 9, "band_gap_eV": 3.39, "band_gap_with_spin_orbit_eV": 3.04, "magnetic_order": "none"}, "notes_on_the_results": {"notes": ["The remaining notes are on the crystal's structure and ground state.", "The crystal lies 9 meV per atom above another structure of this formula, a measured one (COD 1532721) in space group Pnna."]}, "run_times": {"this_property": ["HSE06 single point with band energies, 2 runs (24 atoms): 75 s (12 k-points, bands at 1 k-point) and 1.7 min (18 k-points, bands at 4 k-points) on 16 vCPUs.", "HSE06+SOC single point with band energies (24 atoms, 12 k-points, bands at 1 k-point): 5.3 min on 32 vCPUs (Intel Xeon).", "Together these used 3.6 vCPU-hours."]}}